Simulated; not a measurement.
{"formula": "RbInTe2", "space_group": "I4/mcm", "property": "lattice thermal conductivity", "of": {"temperature_K": 300}, "method": {"name": "the phonons' Boltzmann equation with three-phonon, four-phonon and isotope scattering, and wave-like tunnelling between branches, on forces from r²SCAN+rVV10", "program": "The DFT code, phono3py 4.13 and FourPhonon 1.3, with our own scripts for the force constants", "known_error": "In our test of r²SCAN near 300 K on 44 crystals that are bonded in three dimensions, it lay typically 13% above single crystals' measured values and 50% above polycrystals', and one in ten was off by a factor of 2."}, "notes": ["The crystal is taken as perfectly ordered, and any mixing of its elements on one kind of site, as in a solid solution, would usually lower the conductivity, and greatly if their masses differ widely.", "The conductivity is a mean over directions, for the perfect lattice as it is at 0 K, whether or not that survives to this temperature.", "The force constants were fitted to the forces in 90 randomly displaced supercells, with Born charges found by perturbation theory with r²SCAN.", "The strongest bonds set the cubic forces' share, which says little of a loosely held atom.", "The carriers' medians are weighted by the heat that each mode carries, and that of the free path needn't be the product of the other two. These medians follow whichever modes still carry the heat, so more scattering can raise them.", "The carriers' speed along a direction is only its part that way, and the figures that name no direction are of the mean.", "Branches are counted from the lowest at each wavevector.", "The phonons' mesh has 1,458 wavevectors, and a listed mode's share of the heat is that of all its equivalent wavevectors together. The modes nearest Γ also stand for the longer waves that the mesh misses, so their shares, and those of the lowest frequencies, depend on the mesh.", "Tunnelling between branches is in the conductivity, and is left out of the shares of the heat and of the medians.", "Wavevectors q are in the reciprocal axes of the conventional cell.", "The values leave out spin–orbit coupling.", "The remaining notes are on the crystal's structure and ground state.", "The gap in r²SCAN+rVV10 is typically 20 to 30% too narrow, by our tests.", "With spin–orbit coupling a gap in r²SCAN+rVV10 is usually too narrow, so it needn't be nearer the real one than the gap without."], "structure": {"cell": {"a": 8.817, "c": 7.39}, "sites": [["Rb", "4a", 0, 0, 0.25], ["In", "4b", 0, 0.5, 0.25], ["Te", "8h", 0.1717, 0.6717, 0]], "relaxed_in": "r²SCAN+rVV10", "starting_structure": "a calculated one from the Materials Project"}, "values": {"conductivity_W_per_m_K": 1.5, "conductivity_by_axis_W_per_m_K": {"a": 1.0, "b": 1.0, "c": 2.4}, "isotopically_pure_conductivity_W_per_m_K": 1.5, "conductivity_in_100_nm_grains_W_per_m_K": 1.1, "conductivity_by_axis_within_one_100_nm_grain_W_per_m_K": {"a": 0.76, "b": 0.76, "c": 1.8}, "frequency_below_which_heat_is_carried_in_100_nm_grains_cm-1": {"50%": 38, "90%": 89}, "percent_of_heat_by_the_lowest_three_branches_in_100_nm_grains": 59, "lattice_thermal_diffusivity_mm2_per_s": 1.3, "isochoric_heat_capacity_MJ_per_m3_K": 1.13, "heat_carriers": {"median_free_path_nm": 16, "median_speed_km_per_s": 1.3, "median_lifetime_ps": 13, "percent_of_heat_capacity_that_carries_half_the_heat": 2.4}, "heat_carriers_along_the_best_direction": {"median_speed_km_per_s": 1.1, "median_lifetime_ps": 12, "percent_of_heat_capacity_that_carries_half_the_heat": 1.9}, "heat_carriers_along_the_worst_direction": {"median_speed_km_per_s": 0.91, "median_lifetime_ps": 14, "percent_of_heat_capacity_that_carries_half_the_heat": 0.98}, "frequency_below_which_heat_is_carried_cm-1": {"50%": 33, "90%": 81}, "percent_of_heat_by_frequency_cm-1": {"0 to 20": 28, "20 to 40": 34, "40 to 60": 16, "60 to 80": 10, "80 to 100": 4, "100 to 120": 0, "120 to 140": 0, "140 to 160": 2, "over 160": 3}, "percent_of_heat_by_branch": {"1": 18, "2": 23, "3": 28, "4": 3, "5": 2, "6": 3, "7 to 24": 23}, "modes_that_carry_the_most_heat": [{"branch": 3, "at": "q = (0, 0, 1/9)", "equivalent_wavevectors": 2, "frequency_cm-1": 16, "speed_km_per_s": 3.2, "lifetime_ps": 120, "percent_of_heat": 3.9}, {"branch": 3, "at": "q = (1/9, 0, 1/9)", "equivalent_wavevectors": 8, "frequency_cm-1": 19, "speed_km_per_s": 2.9, "lifetime_ps": 33, "percent_of_heat": 2.6}, {"branch": 3, "at": "q = (1/9, 0, 0)", "equivalent_wavevectors": 4, "frequency_cm-1": 11, "speed_km_per_s": 2.5, "lifetime_ps": 85, "percent_of_heat": 2.6}, {"branch": 2, "at": "q = (1/9, 0, 1/9)", "equivalent_wavevectors": 8, "frequency_cm-1": 12, "speed_km_per_s": 1.8, "lifetime_ps": 83, "percent_of_heat": 2.4}, {"branch": 2, "at": "q = (1/9, 1/9, 1/9)", "equivalent_wavevectors": 8, "frequency_cm-1": 14, "speed_km_per_s": 1.7, "lifetime_ps": 88, "percent_of_heat": 2.0}, {"branch": 3, "at": "q = (1/9, 0, 2/9)", "equivalent_wavevectors": 8, "frequency_cm-1": 33, "speed_km_per_s": 2.9, "lifetime_ps": 27, "percent_of_heat": 1.6}, {"branch": 2, "at": "q = (2/9, 1/9, 1/9)", "equivalent_wavevectors": 16, "frequency_cm-1": 18, "speed_km_per_s": 1.6, "lifetime_ps": 37, "percent_of_heat": 1.3}, {"branch": 1, "at": "q = (1/9, 0, 0)", "equivalent_wavevectors": 4, "frequency_cm-1": 6, "speed_km_per_s": 1.4, "lifetime_ps": 120, "percent_of_heat": 1.2}], "heat_capacity_weighted_anharmonic_linewidth_percent_of_frequency": 2.1, "cubic_forces_at_classical_thermal_displacements_percent_of_harmonic": 23, "four_phonon_percent_of_heat_carrying_phonons_scattering": 13, "tunnelling_percent_of_conductivity": 5}, "ground_state": {"method": "r²SCAN+rVV10", "program": "dft", "energy_above_hull_meV_per_atom": 0, "magnetic_order": "none"}, "notes_on_the_results": {"notes": ["The conductivity would be 16% higher without four-phonon scattering, and unchanged in the relaxation-time approximation.", "Our own correction for the longest sound waves, which phono3py's mesh samples poorly, gives 8% of the conductivity.", "The grains' walls are taken to scatter every phonon. The conductivity in grains includes 0.07 W/(m K) of tunnelling, which was calculated again with the walls' scattering added to the modes' widths. The values by axis within one grain include tunnelling.", "Tunnelling isn't calculated again for the mean values without four-phonon scattering and with one isotope of each element, but is held at 0.07 W/(m K).", "By the fitted force constants, the lowest optical mode at Γ is 49 cm⁻¹, with 42% of its kinetic energy on Te, 34% on In and 24% on Rb; and the lowest mode of the waves that double the cell, at q = (1/2, 1/2, 0), is 30 cm⁻¹, moving the atoms mostly along c, with 62% of its kinetic energy on Te and 32% on In. Under 40 cm⁻¹ the fit can be off by tens of cm⁻¹, and can hide a weak instability. A mode can be low because its atoms are heavy, so these shares needn't show which atom is held most loosely.", "A separate calculation of its harmonic spectrum, by frozen waves, found no imaginary mode at its own wavevectors."]}, "run_times": {"this_property": ["Drawing of randomly displaced supercells: 1 s on 4 vCPUs (AMD EPYC).", "r²SCAN+rVV10 single point, 94 runs: from 9 s (24 atoms, 9 k-points) to 24 s (40 atoms, 6 k-points) on 16 vCPUs (AMD EPYC), summing to 22 min.", "r²SCAN DFPT permittivity and Born charges with their ground state (8 atoms, 45 k-points, further k-points of its own for the field's response): 35 s on 4 vCPUs (AMD EPYC).", "phono3py and FourPhonon, phonon Boltzmann transport with three-phonon scattering and randomly sampled four-phonon processes, after a fit of force constants to given forces (8 atoms, 1,458 three-phonon q-points): 5.4 min on 16 vCPUs (AMD EPYC).", "Together these used 7.3 vCPU-hours."]}}